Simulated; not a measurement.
{"material": "amorphous Si₀.₈B₀.₂O₀.₇₆N₀.₇₆ on GaN", "family": "amorphous insulators on GaN and silicon carbide", "design": {"channel": "GaN", "host": "Si", "guest": "B", "share": 0.2, "nitrogen": 0.5}, "what": "one periodic stack of amorphous Si₀.₈B₀.₂O₀.₇₆N₀.₇₆ and GaN(0001), with two interfaces", "formula": "Ga120B11H18N165O46Si44", "method": "Quenched from the melt with the learned potential PET-MAD, and partly relaxed in r²SCAN with the channel's inner planes held. The barriers use this stack's line-up, HSE06 edges for the channel, and dielectric-dependent PBE0 edges for the vibrating glass. The channel is two mirrored halves, whose backs are capped with hydrogen and face each other across a gap.", "check_against_measurements": {"summary": "Barriers for holes were compared with 18 photoemission values from three groups, mostly of simple oxides on GaN. A change of insulator within one group's values was 0.63 eV off, against 1.03 eV for predicting no change, but among the metal oxides alone it was hardly better than predicting no change. Barriers for electrons failed the same check (1.6 eV off, no better than no change), and oxynitrides, the interface's own dipole and the other properties are unchecked.", "properties": {"barrier for holes": {"bar": "missed, with an error in a change of 0.63 eV, where 0.5 was allowed and predicting no change gives 1.03", "least_change_taken_as_resolved": "0.65 eV"}}, "failed": {"barrier for electrons": "an error in a change of 1.63 eV, against a bar of 0.50 and 1.60 for predicting no change"}}, "known_limit": "Against 12 measured cases on GaN and SiC, ten of this method's conduction edges were within about 0.8 eV, as often high as low. MgO's was about 3 eV too low, and that of an oxide of Al and Ti 1.5 eV too high. So a change in the barrier for electrons between insulators was no better than predicting none.", "caveats": ["By our own rule, a cell is partly crystallised if its cations' strongest Bragg peak is over half a perfect crystal's. Glassy ones have 0.15 to 0.4 of it, and some lie between.", "The hybrid's gaps of these glasses can miss those of real films by about 2 eV either way. Silica's is 9.9 eV against a measured 8.9 (Afanas'ev and Stesmans, 2000), and MgO's barriers on GaN are 2.3 eV for holes and 0.1 for electrons, against a measured 1.2 and 2.8 (Supardan and colleagues, 2019)."], "against_photoemission": "This very pair wasn't compared. In the check's SiO₂ on GaN, the barrier for holes is within 0.1 eV of the median of 2 series of measurements (whose values span 1.2 eV). In the check's Si₃N₄ on GaN, the barrier for holes is 0.53 eV above one group's measured value. Nitrogen moves the valence edge, and this design may miss by another amount.", "quench_ps": 13.8, "partly_crystallised": false, "strongest_bragg_peak_of_the_cations": 0.245, "barriers_ev": {"electrons": 2.694, "holes": 0.843}, "r2scan_gap_at_one_k_point_ev": 1.144, "largest_force_left_ev_angstrom": 0.1, "structure_from_learned_potential": {"lattice_angstrom": [[9.567, 5.524, 0.0], [-9.567, 5.524, 0.0], [0.0, 0.0, 47.343]], "sites_fractional": [["Ga", 0.9964, 0.5031, 0.5931], ["Ga", 0.177, 0.8375, 0.5923], ["Ga", 0.0084, 0.9976, 0.5947], ["Ga", 0.1647, 0.3308, 0.5948], ["Ga", 0.3296, 0.6598, 0.5912], ["Ga", 0.3358, 0.1765, 0.5901], ["Ga", 0.5018, 0.5007, 0.5896], ["Ga", 0.6653, 0.8253, 0.5932], ["Ga", 0.5035, 0.9982, 0.5954], ["Ga", 0.6646, 0.3339, 0.593], ["Ga", 0.8408, 0.6672, 0.59], ["Ga", 0.8359, 0.1621, 0.5921], ["N", 0.1666, 0.668, 0.5782], ["N", 0.3421, 0.0075, 0.5804], ["N", 0.1632, 0.1667, 0.5786], ["N", 0.3321, 0.493, 0.5784], ["N", 0.499, 0.8303, 0.5796], ["N", 0.5052, 0.3376, 0.5766], ["N", 0.6711, 0.6659, 0.5786], ["N", 0.8362, 0.9939, 0.5801], ["N", 0.6685, 0.1651, 0.5811], ["N", 0.8305, 0.4952, 0.5782], ["N", 0.0098, 0.8379, 0.5784], ["N", 0.9977, 0.3343, 0.5796], ["Ga", 0.1661, 0.6668, 0.5375], ["Ga", 0.3349, 0.0008, 0.5382], ["Ga", 0.1652, 0.1669, 0.5379], ["Ga", 0.3322, 0.4981, 0.5374], ["Ga", 0.4999, 0.8333, 0.5382], ["Ga", 0.5012, 0.3341, 0.5365], ["Ga", 0.6674, 0.6671, 0.5373], ["Ga", 0.8344, 0.9989, 0.5384], ["Ga", 0.6667, 0.1664, 0.5386], ["Ga", 0.8331, 0.4986, 0.5375], ["Ga", 0.0022, 0.8354, 0.5376], ["Ga", 0.0, 0.3339, 0.5383], ["N", 0.0, 0.5, 0.5243], ["N", 0.1667, 0.8333, 0.5243], ["N", 0.0, 0.0, 0.5243], ["N", 0.1667, 0.3333, 0.5243], ["N", 0.3333, 0.6667, 0.5243], ["N", 0.3333, 0.1667, 0.5243], ["N", 0.5, 0.5, 0.5243], ["N", 0.6667, 0.8333, 0.5243], ["N", 0.5, 0.0, 0.5243], ["N", 0.6667, 0.3333, 0.5243], ["N", 0.8333, 0.6667, 0.5243], ["N", 0.8333, 0.1667, 0.5243], ["Ga", 0.0, 0.5, 0.4829], ["Ga", 0.1667, 0.8333, 0.4829], ["Ga", 0.0, 0.0, 0.4829], ["Ga", 0.1667, 0.3333, 0.4829], ["Ga", 0.3333, 0.6667, 0.4829], ["Ga", 0.3333, 0.1667, 0.4829], ["Ga", 0.5, 0.5, 0.4829], ["Ga", 0.6667, 0.8333, 0.4829], ["Ga", 0.5, 0.0, 0.4829], ["Ga", 0.6667, 0.3333, 0.4829], ["Ga", 0.8333, 0.6667, 0.4829], ["Ga", 0.8333, 0.1667, 0.4829], ["N", 0.1667, 0.6667, 0.4694], ["N", 0.3333, 1.0, 0.4694], ["N", 0.1667, 0.1667, 0.4694], ["N", 0.3333, 0.5, 0.4694], ["N", 0.5, 0.8333, 0.4694], ["N", 0.5, 0.3333, 0.4694], ["N", 0.6667, 0.6667, 0.4694], ["N", 0.8333, 1.0, 0.4694], ["N", 0.6667, 0.1667, 0.4694], ["N", 0.8333, 0.5, 0.4694], ["N", 0.0, 0.8333, 0.4694], ["N", 1.0, 0.3333, 0.4694], ["Ga", 0.1667, 0.6667, 0.4281], ["Ga", 0.3333, 1.0, 0.4281], ["Ga", 0.1667, 0.1667, 0.4281], ["Ga", 0.3333, 0.5, 0.4281], ["Ga", 0.5, 0.8333, 0.4281], ["Ga", 0.5, 0.3333, 0.4281], ["Ga", 0.6667, 0.6667, 0.4281], ["Ga", 0.8333, 1.0, 0.4281], ["Ga", 0.6667, 0.1667, 0.4281], ["Ga", 0.8333, 0.5, 0.4281], ["Ga", 0.0, 0.8333, 0.4281], ["Ga", 1.0, 0.3333, 0.4281], ["N", 0.0, 0.5, 0.4146], ["N", 0.1667, 0.8333, 0.4146], ["N", 0.0, 0.0, 0.4146], ["N", 0.1667, 0.3333, 0.4146], ["N", 0.3333, 0.6667, 0.4146], ["N", 0.3333, 0.1667, 0.4146], ["N", 0.5, 0.5, 0.4146], ["N", 0.6667, 0.8333, 0.4146], ["N", 0.5, 0.0, 0.4146], ["N", 0.6667, 0.3333, 0.4146], ["N", 0.8333, 0.6667, 0.4146], ["N", 0.8333, 0.1667, 0.4146], ["Ga", 0.0, 0.5, 0.3732], ["Ga", 0.1667, 0.8333, 0.3732], ["Ga", 0.0, 0.0, 0.3732], ["Ga", 0.1667, 0.3333, 0.3732], ["Ga", 0.3333, 0.6667, 0.3732], ["Ga", 0.3333, 0.1667, 0.3732], ["Ga", 0.5, 0.5, 0.3732], ["Ga", 0.6667, 0.8333, 0.3732], ["Ga", 0.5, 0.0, 0.3732], ["Ga", 0.6667, 0.3333, 0.3732], ["Ga", 0.8333, 0.6667, 0.3732], ["Ga", 0.8333, 0.1667, 0.3732], ["N", 0.1667, 0.6667, 0.3597], ["N", 0.3333, 1.0, 0.3597], ["N", 0.1667, 0.1667, 0.3597], ["N", 0.3333, 0.5, 0.3597], ["N", 0.5, 0.8333, 0.3597], ["N", 0.5, 0.3333, 0.3597], ["N", 0.6667, 0.6667, 0.3597], ["N", 0.8333, 1.0, 0.3597], ["N", 0.6667, 0.1667, 0.3597], ["N", 0.8333, 0.5, 0.3597], ["N", 0.0, 0.8333, 0.3597], ["N", 1.0, 0.3333, 0.3597], ["H", 0.3333, 1.0, 0.3381], ["H", 0.1667, 0.1667, 0.3381], ["H", 0.3333, 0.5, 0.3381], ["H", 0.5, 0.8333, 0.3381], ["H", 0.6667, 0.6667, 0.3381], ["H", 0.6667, 0.1667, 0.3381], ["H", 0.8333, 0.5, 0.3381], ["H", 0.0, 0.8333, 0.3381], ["H", 1.0, 0.3333, 0.3381], ["Ga", 0.9972, 0.4902, 0.0009], ["Ga", 0.1643, 0.8285, 0.0033], ["Ga", 0.9901, 0.9934, 0.9971], ["Ga", 0.1708, 0.3255, 0.9994], ["Ga", 0.3279, 0.6618, 0.0038], ["Ga", 0.3273, 0.1583, 0.0001], ["Ga", 0.4856, 0.4889, 0.9993], ["Ga", 0.646, 0.8085, 0.9988], ["Ga", 0.4958, 0.9971, 0.9976], ["Ga", 0.6695, 0.3276, 0.9985], ["Ga", 0.8277, 0.6614, 0.0024], ["Ga", 0.8297, 0.1614, 0.9979], ["N", 0.1603, 0.6602, 0.0147], ["N", 0.3319, 0.994, 0.0142], ["N", 0.1574, 0.1543, 0.0139], ["N", 0.3271, 0.4984, 0.0155], ["N", 0.4945, 0.8316, 0.0129], ["N", 0.5017, 0.3258, 0.0125], ["N", 0.6586, 0.6532, 0.0147], ["N", 0.8184, 0.9859, 0.0113], ["N", 0.664, 0.1602, 0.0124], ["N", 0.8322, 0.4962, 0.0134], ["N", 0.9964, 0.8303, 0.0124], ["N", 0.9996, 0.3248, 0.0134], ["Ga", 0.1656, 0.6653, 0.0559], ["Ga", 0.3345, 0.0005, 0.0551], ["Ga", 0.1653, 0.165, 0.0546], ["Ga", 0.3325, 0.4988, 0.0558], ["Ga", 0.5005, 0.8346, 0.0547], ["Ga", 0.5009, 0.3326, 0.054], ["Ga", 0.6649, 0.665, 0.0554], ["Ga", 0.8315, 0.9985, 0.0535], ["Ga", 0.6667, 0.166, 0.054], ["Ga", 0.8328, 0.4989, 0.0549], ["Ga", 0.9996, 0.8345, 0.0548], ["Ga", 0.0005, 0.3315, 0.0545], ["N", 0.0, 0.5, 0.0684], ["N", 0.1667, 0.8333, 0.0684], ["N", 0.0, 0.0, 0.0684], ["N", 0.1667, 0.3333, 0.0684], ["N", 0.3333, 0.6667, 0.0684], ["N", 0.3333, 0.1667, 0.0684], ["N", 0.5, 0.5, 0.0684], ["N", 0.6667, 0.8333, 0.0684], ["N", 0.5, 0.0, 0.0684], ["N", 0.6667, 0.3333, 0.0684], ["N", 0.8333, 0.6667, 0.0684], ["N", 0.8333, 0.1667, 0.0684], ["Ga", 0.0, 0.5, 0.1097], ["Ga", 0.1667, 0.8333, 0.1097], ["Ga", 0.0, 0.0, 0.1097], ["Ga", 0.1667, 0.3333, 0.1097], ["Ga", 0.3333, 0.6667, 0.1097], ["Ga", 0.3333, 0.1667, 0.1097], ["Ga", 0.5, 0.5, 0.1097], ["Ga", 0.6667, 0.8333, 0.1097], ["Ga", 0.5, 0.0, 0.1097], ["Ga", 0.6667, 0.3333, 0.1097], ["Ga", 0.8333, 0.6667, 0.1097], ["Ga", 0.8333, 0.1667, 0.1097], ["N", 0.1667, 0.6667, 0.1232], ["N", 0.3333, 1.0, 0.1232], ["N", 0.1667, 0.1667, 0.1232], ["N", 0.3333, 0.5, 0.1232], ["N", 0.5, 0.8333, 0.1232], ["N", 0.5, 0.3333, 0.1232], ["N", 0.6667, 0.6667, 0.1232], ["N", 0.8333, 1.0, 0.1232], ["N", 0.6667, 0.1667, 0.1232], ["N", 0.8333, 0.5, 0.1232], ["N", 0.0, 0.8333, 0.1232], ["N", 1.0, 0.3333, 0.1232], ["Ga", 0.1667, 0.6667, 0.1646], ["Ga", 0.3333, 1.0, 0.1646], ["Ga", 0.1667, 0.1667, 0.1646], ["Ga", 0.3333, 0.5, 0.1646], ["Ga", 0.5, 0.8333, 0.1646], ["Ga", 0.5, 0.3333, 0.1646], ["Ga", 0.6667, 0.6667, 0.1646], ["Ga", 0.8333, 1.0, 0.1646], ["Ga", 0.6667, 0.1667, 0.1646], ["Ga", 0.8333, 0.5, 0.1646], ["Ga", 0.0, 0.8333, 0.1646], ["Ga", 1.0, 0.3333, 0.1646], ["N", 0.0, 0.5, 0.1781], ["N", 0.1667, 0.8333, 0.1781], ["N", 0.0, 0.0, 0.1781], ["N", 0.1667, 0.3333, 0.1781], ["N", 0.3333, 0.6667, 0.1781], ["N", 0.3333, 0.1667, 0.1781], ["N", 0.5, 0.5, 0.1781], ["N", 0.6667, 0.8333, 0.1781], ["N", 0.5, 0.0, 0.1781], ["N", 0.6667, 0.3333, 0.1781], ["N", 0.8333, 0.6667, 0.1781], ["N", 0.8333, 0.1667, 0.1781], ["Ga", 0.0, 0.5, 0.2194], ["Ga", 0.1667, 0.8333, 0.2194], ["Ga", 0.0, 0.0, 0.2194], ["Ga", 0.1667, 0.3333, 0.2194], ["Ga", 0.3333, 0.6667, 0.2194], ["Ga", 0.3333, 0.1667, 0.2194], ["Ga", 0.5, 0.5, 0.2194], ["Ga", 0.6667, 0.8333, 0.2194], ["Ga", 0.5, 0.0, 0.2194], ["Ga", 0.6667, 0.3333, 0.2194], ["Ga", 0.8333, 0.6667, 0.2194], ["Ga", 0.8333, 0.1667, 0.2194], ["N", 0.1667, 0.6667, 0.233], ["N", 0.3333, 1.0, 0.233], ["N", 0.1667, 0.1667, 0.233], ["N", 0.3333, 0.5, 0.233], ["N", 0.5, 0.8333, 0.233], ["N", 0.5, 0.3333, 0.233], ["N", 0.6667, 0.6667, 0.233], ["N", 0.8333, 1.0, 0.233], ["N", 0.6667, 0.1667, 0.233], ["N", 0.8333, 0.5, 0.233], ["N", 0.0, 0.8333, 0.233], ["N", 1.0, 0.3333, 0.233], ["H", 0.3333, 1.0, 0.2545], ["H", 0.1667, 0.1667, 0.2545], ["H", 0.3333, 0.5, 0.2545], ["H", 0.5, 0.8333, 0.2545], ["H", 0.6667, 0.6667, 0.2545], ["H", 0.6667, 0.1667, 0.2545], ["H", 0.8333, 0.5, 0.2545], ["H", 0.0, 0.8333, 0.2545], ["H", 1.0, 0.3333, 0.2545], ["O", 0.2576, 0.2919, 0.8458], ["N", 0.8909, 0.3581, 0.9069], ["O", 0.838, 0.5555, 0.7661], ["Si", 0.6008, 0.2324, 0.7377], ["O", 0.3677, 0.541, 0.8222], ["B", 0.5063, 0.3383, 0.7038], ["O", 0.3043, 0.6502, 0.9611], ["Si", 0.018, 0.685, 0.6436], ["N", 0.6597, 0.1414, 0.7583], ["O", 0.7377, 0.3858, 0.7316], ["Si", 0.4072, 0.9696, 0.8884], ["O", 0.5309, 0.5193, 0.6328], ["Si", 0.004, 0.3004, 0.8927], ["O", 0.823, 0.0966, 0.6331], ["O", 0.5306, 0.8625, 0.9279], ["N", 0.3095, 0.0423, 0.6685], ["N", 0.746, 0.7535, 0.9181], ["B", 0.4213, 0.8259, 0.7108], ["N", 0.5033, 0.3227, 0.8498], ["O", 0.2182, 0.3071, 0.7936], ["N", 0.703, 0.9106, 0.7723], ["N", 0.5428, 0.6773, 0.9651], ["O", 0.3476, 0.3674, 0.9736], ["N", 0.3789, 0.8034, 0.8785], ["Si", 0.8933, 0.8301, 0.9389], ["Si", 0.481, 0.7624, 0.8989], ["B", 0.9578, 0.147, 0.7461], ["Si", 0.2365, 0.7727, 0.7893], ["Si", 0.6746, 0.0031, 0.7463], ["B", 0.3152, 0.6253, 0.7483], ["O", 0.7005, 0.9671, 0.6796], ["Si", 0.74, 0.7734, 0.8828], ["Si", 0.6946, 0.1961, 0.7928], ["Si", 0.3648, 0.9273, 0.6562], ["N", 0.2096, 0.7437, 0.826], ["Si", 0.8645, 0.9443, 0.7861], ["N", 0.8551, 0.1947, 0.9577], ["Si", 0.2151, 0.3463, 0.7307], ["B", 0.3896, 0.3477, 0.857], ["Si", 0.0409, 0.6639, 0.8422], ["N", 0.0154, 0.7854, 0.6731], ["N", 0.2742, 0.9445, 0.9109], ["N", 0.3189, 0.4948, 0.749], ["N", 0.8308, 0.0717, 0.7289], ["N", 0.8534, 0.7946, 0.7716], ["Si", 0.8559, 0.7855, 0.8391], ["Si", 0.9619, 0.1374, 0.9448], ["O", 0.1426, 0.6659, 0.9164], ["O", 0.8956, 0.8773, 0.8692], ["N", 0.0144, 0.533, 0.6337], ["Si", 0.3248, 0.4387, 0.9019], ["Si", 0.8599, 0.7353, 0.6912], ["N", 0.0494, 0.028, 0.6365], ["B", 0.3973, 0.2728, 0.7449], ["Si", 0.4915, 0.3525, 0.6414], ["B", 0.8079, 0.5261, 0.7377], ["N", 0.251, 0.2223, 0.7442], ["O", 0.4606, 0.6303, 0.6753], ["O", 0.1887, 0.8091, 0.9626], ["O", 0.2567, 0.4006, 0.6988], ["B", 0.4231, 0.6513, 0.9477], ["O", 0.6911, 0.2492, 0.8607], ["Si", 0.3966, 0.0969, 0.7868], ["Si", 0.6854, 0.7511, 0.7628], ["N", 0.7098, 0.6514, 0.8558], ["Si", 0.375, 0.8376, 0.8429], ["O", 0.7209, 0.4639, 0.8879], ["N", 0.5439, 0.6262, 0.7805], ["N", 0.7206, 0.3446, 0.9573], ["O", 0.05, 0.2785, 0.7368], ["Si", 0.1322, 0.9477, 0.6545], ["Si", 0.6076, 0.4836, 0.8679], ["Si", 0.002, 0.1524, 0.6462], ["O", 0.3907, 0.86, 0.685], ["O", 0.9744, 0.1369, 0.68], ["N", 0.2912, 0.29, 0.916], ["O", 0.0915, 0.7437, 0.7745], ["N", 0.2757, 0.1045, 0.961], ["N", 0.6436, 0.8074, 0.6335], ["Si", 0.5403, 0.1908, 0.8445], ["N", 0.4654, 0.0032, 0.9578], ["Si", 0.2336, 0.3871, 0.8226], ["B", 0.6545, 0.4068, 0.9459], ["N", 0.0119, 0.4994, 0.9606], ["Si", 0.1731, 0.1664, 0.7768], ["Si", 0.3113, 0.5659, 0.6916], ["N", 0.4224, 0.0178, 0.8536], ["Si", 0.1398, 0.4912, 0.6426], ["O", 0.2869, 0.5965, 0.6272], ["N", 0.1003, 0.3193, 0.6342], ["O", 0.6219, 0.6814, 0.7316], ["Si", 0.6463, 0.6368, 0.9441], ["Si", 0.8444, 0.0107, 0.697], ["B", 0.5255, 0.9825, 0.9328], ["O", 0.5354, 0.9166, 0.7268], ["O", 0.1153, 0.2424, 0.9601], ["N", 0.5144, 0.2057, 0.7058], ["N", 0.5843, 0.4685, 0.9397], ["N", 0.4463, 0.4677, 0.8756], ["N", 0.4481, 0.3169, 0.6759], ["O", 0.1756, 0.5463, 0.6751], ["N", 0.9954, 0.0895, 0.7707], ["O", 0.6164, 0.8101, 0.879], ["Si", 0.4307, 0.6674, 0.7998], ["Si", 0.4896, 0.5411, 0.7468], ["O", 0.4742, 0.8064, 0.8209], ["Si", 0.1536, 0.6462, 0.9497], ["N", 0.1911, 0.8426, 0.6346], ["O", 0.8913, 0.6843, 0.6267], ["O", 0.8748, 0.8829, 0.702], ["N", 0.9373, 0.4846, 0.8508], ["Si", 0.1202, 0.7919, 0.904], ["N", 0.5164, 0.9791, 0.6368], ["O", 0.7135, 0.6603, 0.673], ["O", 0.806, 0.7007, 0.9632], ["O", 0.3526, 0.9352, 0.7828], ["O", 0.8568, 0.9109, 0.8194], ["N", 0.4643, 0.2103, 0.7592], ["O", 0.2448, 0.0875, 0.7933], ["O", 0.8451, 0.6267, 0.7169], ["N", 0.3148, 0.682, 0.776], ["O", 0.0705, 0.7531, 0.8717], ["O", 0.1073, 0.4171, 0.824], ["Si", 0.9317, 0.7029, 0.7834], ["O", 0.9766, 0.1636, 0.911], ["O", 0.3484, 0.2549, 0.6248], ["O", 0.9414, 0.2487, 0.8611], ["O", 0.1697, 0.4197, 0.8916], ["O", 0.0077, 0.8064, 0.9231], ["N", 0.546, 0.1684, 0.8084], ["N", 0.3342, 0.6812, 0.72], ["Si", 0.9469, 0.3456, 0.8341], ["B", 0.4143, 0.1701, 0.6823], ["Si", 0.6619, 0.9609, 0.6462], ["Si", 0.811, 0.3906, 0.8779], ["Si", 0.3065, 0.9822, 0.9472], ["O", 0.6218, 0.3375, 0.6307], ["N", 0.8431, 0.2594, 0.8072], ["O", 0.5448, 0.0617, 0.9084], ["N", 0.9395, 0.9795, 0.956], ["Si", 0.5905, 0.6618, 0.6541], ["N", 0.4922, 0.4046, 0.7293], ["Si", 0.2698, 0.2494, 0.9488], ["N", 0.4116, 0.6078, 0.9179], ["N", 0.9415, 0.7143, 0.8204], ["Si", 0.8703, 0.3489, 0.9441]]}, "structure_after_r2scan": {"lattice_angstrom": [[9.567, 5.524, 0.0], [-9.567, 5.524, 0.0], [0.0, 0.0, 47.343]], "sites_fractional": [["Ga", 0.9989, 0.5058, 0.5937], ["Ga", 0.1785, 0.8405, 0.5925], ["Ga", 0.0102, 0.0007, 0.5949], ["Ga", 0.1674, 0.3339, 0.5951], ["Ga", 0.3316, 0.6627, 0.5913], ["Ga", 0.3383, 0.1802, 0.5906], ["Ga", 0.5038, 0.5032, 0.5901], ["Ga", 0.6676, 0.8284, 0.5936], ["Ga", 0.5055, 0.0006, 0.5954], ["Ga", 0.6664, 0.3365, 0.5932], ["Ga", 0.8425, 0.6696, 0.5904], ["Ga", 0.8382, 0.1651, 0.5923], ["N", 0.1686, 0.671, 0.5783], ["N", 0.3439, 0.0105, 0.5806], ["N", 0.1655, 0.1696, 0.5788], ["N", 0.3344, 0.4957, 0.5786], ["N", 0.5012, 0.8328, 0.5797], ["N", 0.5075, 0.3406, 0.5767], ["N", 0.673, 0.6685, 0.5789], ["N", 0.8381, 0.9968, 0.5802], ["N", 0.6709, 0.1679, 0.5811], ["N", 0.833, 0.4979, 0.5785], ["N", 0.0115, 0.8406, 0.5786], ["N", 0.0001, 0.337, 0.5798], ["Ga", 0.1663, 0.6671, 0.5377], ["Ga", 0.3352, 0.0013, 0.5384], ["Ga", 0.1655, 0.1672, 0.538], ["Ga", 0.3325, 0.4982, 0.5376], ["Ga", 0.5001, 0.8335, 0.5383], ["Ga", 0.5014, 0.3344, 0.5367], ["Ga", 0.6676, 0.6674, 0.5375], ["Ga", 0.8346, 0.9991, 0.5385], ["Ga", 0.667, 0.1669, 0.5387], ["Ga", 0.8333, 0.4989, 0.5377], ["Ga", 0.0024, 0.8357, 0.5377], ["Ga", 0.0003, 0.3343, 0.5384], ["N", 0.0, 0.5, 0.5243], ["N", 0.1667, 0.8333, 0.5243], ["N", 0.0, 0.0, 0.5243], ["N", 0.1667, 0.3333, 0.5243], ["N", 0.3333, 0.6667, 0.5243], ["N", 0.3333, 0.1667, 0.5243], ["N", 0.5, 0.5, 0.5243], ["N", 0.6667, 0.8333, 0.5243], ["N", 0.5, 0.0, 0.5243], ["N", 0.6667, 0.3333, 0.5243], ["N", 0.8333, 0.6667, 0.5243], ["N", 0.8333, 0.1667, 0.5243], ["Ga", 0.0, 0.5, 0.4829], ["Ga", 0.1667, 0.8333, 0.4829], ["Ga", 0.0, 0.0, 0.4829], ["Ga", 0.1667, 0.3333, 0.4829], ["Ga", 0.3333, 0.6667, 0.4829], ["Ga", 0.3333, 0.1667, 0.4829], ["Ga", 0.5, 0.5, 0.4829], ["Ga", 0.6667, 0.8333, 0.4829], ["Ga", 0.5, 0.0, 0.4829], ["Ga", 0.6667, 0.3333, 0.4829], ["Ga", 0.8333, 0.6667, 0.4829], ["Ga", 0.8333, 0.1667, 0.4829], ["N", 0.1667, 0.6667, 0.4694], ["N", 0.3333, 1.0, 0.4694], ["N", 0.1667, 0.1667, 0.4694], ["N", 0.3333, 0.5, 0.4694], ["N", 0.5, 0.8333, 0.4694], ["N", 0.5, 0.3333, 0.4694], ["N", 0.6667, 0.6667, 0.4694], ["N", 0.8333, 1.0, 0.4694], ["N", 0.6667, 0.1667, 0.4694], ["N", 0.8333, 0.5, 0.4694], ["N", 0.0, 0.8333, 0.4694], ["N", 1.0, 0.3333, 0.4694], ["Ga", 0.1667, 0.6667, 0.4281], ["Ga", 0.3333, 1.0, 0.4281], ["Ga", 0.1667, 0.1667, 0.4281], ["Ga", 0.3333, 0.5, 0.4281], ["Ga", 0.5, 0.8333, 0.4281], ["Ga", 0.5, 0.3333, 0.4281], ["Ga", 0.6667, 0.6667, 0.4281], ["Ga", 0.8333, 1.0, 0.4281], ["Ga", 0.6667, 0.1667, 0.4281], ["Ga", 0.8333, 0.5, 0.4281], ["Ga", 0.0, 0.8333, 0.4281], ["Ga", 1.0, 0.3333, 0.4281], ["N", 0.0, 0.5, 0.4146], ["N", 0.1667, 0.8333, 0.4146], ["N", 0.0, 0.0, 0.4146], ["N", 0.1667, 0.3333, 0.4146], ["N", 0.3333, 0.6667, 0.4146], ["N", 0.3333, 0.1667, 0.4146], ["N", 0.5, 0.5, 0.4146], ["N", 0.6667, 0.8333, 0.4146], ["N", 0.5, 0.0, 0.4146], ["N", 0.6667, 0.3333, 0.4146], ["N", 0.8333, 0.6667, 0.4146], ["N", 0.8333, 0.1667, 0.4146], ["Ga", 0.0, 0.5, 0.3732], ["Ga", 0.1667, 0.8333, 0.3732], ["Ga", 0.0, 0.0, 0.3732], ["Ga", 0.1667, 0.3333, 0.3732], ["Ga", 0.3333, 0.6667, 0.3732], ["Ga", 0.3333, 0.1667, 0.3732], ["Ga", 0.5, 0.5, 0.3732], ["Ga", 0.6667, 0.8333, 0.3732], ["Ga", 0.5, 0.0, 0.3732], ["Ga", 0.6667, 0.3333, 0.3732], ["Ga", 0.8333, 0.6667, 0.3732], ["Ga", 0.8333, 0.1667, 0.3732], ["N", 0.1667, 0.6667, 0.3597], ["N", 0.3333, 1.0, 0.3597], ["N", 0.1667, 0.1667, 0.3597], ["N", 0.3333, 0.5, 0.3597], ["N", 0.5, 0.8333, 0.3597], ["N", 0.5, 0.3333, 0.3597], ["N", 0.6667, 0.6667, 0.3597], ["N", 0.8333, 1.0, 0.3597], ["N", 0.6667, 0.1667, 0.3597], ["N", 0.8333, 0.5, 0.3597], ["N", 0.0, 0.8333, 0.3597], ["N", 1.0, 0.3333, 0.3597], ["H", 0.3333, 1.0, 0.3381], ["H", 0.1667, 0.1667, 0.3381], ["H", 0.3333, 0.5, 0.3381], ["H", 0.5, 0.8333, 0.3381], ["H", 0.6667, 0.6667, 0.3381], ["H", 0.6667, 0.1667, 0.3381], ["H", 0.8333, 0.5, 0.3381], ["H", 0.0, 0.8333, 0.3381], ["H", 1.0, 0.3333, 0.3381], ["Ga", 0.9988, 0.495, 0.0009], ["Ga", 0.1652, 0.8328, 0.0033], ["Ga", 0.9907, 0.9981, 0.997], ["Ga", 0.172, 0.3302, 0.9994], ["Ga", 0.3294, 0.6662, 0.0036], ["Ga", 0.3266, 0.1615, 0.0001], ["Ga", 0.4862, 0.4905, 0.9997], ["Ga", 0.6469, 0.8133, 0.9987], ["Ga", 0.496, 0.0013, 0.9977], ["Ga", 0.6703, 0.3312, 0.9986], ["Ga", 0.8282, 0.6655, 0.0022], ["Ga", 0.8311, 0.1664, 0.9979], ["N", 0.1619, 0.6647, 0.0147], ["N", 0.332, 0.9978, 0.0144], ["N", 0.1576, 0.1585, 0.014], ["N", 0.3281, 0.5029, 0.0156], ["N", 0.4952, 0.8356, 0.0132], ["N", 0.5019, 0.3278, 0.0126], ["N", 0.6586, 0.6562, 0.0146], ["N", 0.8196, 0.9903, 0.0113], ["N", 0.6651, 0.1641, 0.0125], ["N", 0.8332, 0.5003, 0.0134], ["N", 0.997, 0.8345, 0.0124], ["N", 0.0009, 0.3295, 0.0135], ["Ga", 0.1657, 0.6657, 0.0558], ["Ga", 0.3346, 0.0009, 0.0551], ["Ga", 0.1651, 0.1654, 0.0546], ["Ga", 0.3324, 0.4994, 0.0558], ["Ga", 0.5005, 0.8351, 0.0547], ["Ga", 0.5009, 0.3326, 0.0541], ["Ga", 0.6648, 0.6652, 0.0552], ["Ga", 0.8314, 0.999, 0.0534], ["Ga", 0.6667, 0.1663, 0.054], ["Ga", 0.8328, 0.4995, 0.0548], ["Ga", 0.9996, 0.8349, 0.0547], ["Ga", 0.0006, 0.3322, 0.0544], ["N", 0.0, 0.5, 0.0684], ["N", 0.1667, 0.8333, 0.0684], ["N", 0.0, 0.0, 0.0684], ["N", 0.1667, 0.3333, 0.0684], ["N", 0.3333, 0.6667, 0.0684], ["N", 0.3333, 0.1667, 0.0684], ["N", 0.5, 0.5, 0.0684], ["N", 0.6667, 0.8333, 0.0684], ["N", 0.5, 0.0, 0.0684], ["N", 0.6667, 0.3333, 0.0684], ["N", 0.8333, 0.6667, 0.0684], ["N", 0.8333, 0.1667, 0.0684], ["Ga", 0.0, 0.5, 0.1097], ["Ga", 0.1667, 0.8333, 0.1097], ["Ga", 0.0, 0.0, 0.1097], ["Ga", 0.1667, 0.3333, 0.1097], ["Ga", 0.3333, 0.6667, 0.1097], ["Ga", 0.3333, 0.1667, 0.1097], ["Ga", 0.5, 0.5, 0.1097], ["Ga", 0.6667, 0.8333, 0.1097], ["Ga", 0.5, 0.0, 0.1097], ["Ga", 0.6667, 0.3333, 0.1097], ["Ga", 0.8333, 0.6667, 0.1097], ["Ga", 0.8333, 0.1667, 0.1097], ["N", 0.1667, 0.6667, 0.1232], ["N", 0.3333, 1.0, 0.1232], ["N", 0.1667, 0.1667, 0.1232], ["N", 0.3333, 0.5, 0.1232], ["N", 0.5, 0.8333, 0.1232], ["N", 0.5, 0.3333, 0.1232], ["N", 0.6667, 0.6667, 0.1232], ["N", 0.8333, 1.0, 0.1232], ["N", 0.6667, 0.1667, 0.1232], ["N", 0.8333, 0.5, 0.1232], ["N", 0.0, 0.8333, 0.1232], ["N", 1.0, 0.3333, 0.1232], ["Ga", 0.1667, 0.6667, 0.1646], ["Ga", 0.3333, 1.0, 0.1646], ["Ga", 0.1667, 0.1667, 0.1646], ["Ga", 0.3333, 0.5, 0.1646], ["Ga", 0.5, 0.8333, 0.1646], ["Ga", 0.5, 0.3333, 0.1646], ["Ga", 0.6667, 0.6667, 0.1646], ["Ga", 0.8333, 1.0, 0.1646], ["Ga", 0.6667, 0.1667, 0.1646], ["Ga", 0.8333, 0.5, 0.1646], ["Ga", 0.0, 0.8333, 0.1646], ["Ga", 1.0, 0.3333, 0.1646], ["N", 0.0, 0.5, 0.1781], ["N", 0.1667, 0.8333, 0.1781], ["N", 0.0, 0.0, 0.1781], ["N", 0.1667, 0.3333, 0.1781], ["N", 0.3333, 0.6667, 0.1781], ["N", 0.3333, 0.1667, 0.1781], ["N", 0.5, 0.5, 0.1781], ["N", 0.6667, 0.8333, 0.1781], ["N", 0.5, 0.0, 0.1781], ["N", 0.6667, 0.3333, 0.1781], ["N", 0.8333, 0.6667, 0.1781], ["N", 0.8333, 0.1667, 0.1781], ["Ga", 0.0, 0.5, 0.2194], ["Ga", 0.1667, 0.8333, 0.2194], ["Ga", 0.0, 0.0, 0.2194], ["Ga", 0.1667, 0.3333, 0.2194], ["Ga", 0.3333, 0.6667, 0.2194], ["Ga", 0.3333, 0.1667, 0.2194], ["Ga", 0.5, 0.5, 0.2194], ["Ga", 0.6667, 0.8333, 0.2194], ["Ga", 0.5, 0.0, 0.2194], ["Ga", 0.6667, 0.3333, 0.2194], ["Ga", 0.8333, 0.6667, 0.2194], ["Ga", 0.8333, 0.1667, 0.2194], ["N", 0.1667, 0.6667, 0.233], ["N", 0.3333, 1.0, 0.233], ["N", 0.1667, 0.1667, 0.233], ["N", 0.3333, 0.5, 0.233], ["N", 0.5, 0.8333, 0.233], ["N", 0.5, 0.3333, 0.233], ["N", 0.6667, 0.6667, 0.233], ["N", 0.8333, 1.0, 0.233], ["N", 0.6667, 0.1667, 0.233], ["N", 0.8333, 0.5, 0.233], ["N", 0.0, 0.8333, 0.233], ["N", 1.0, 0.3333, 0.233], ["H", 0.3333, 1.0, 0.2545], ["H", 0.1667, 0.1667, 0.2545], ["H", 0.3333, 0.5, 0.2545], ["H", 0.5, 0.8333, 0.2545], ["H", 0.6667, 0.6667, 0.2545], ["H", 0.6667, 0.1667, 0.2545], ["H", 0.8333, 0.5, 0.2545], ["H", 0.0, 0.8333, 0.2545], ["H", 1.0, 0.3333, 0.2545], ["O", 0.2595, 0.3052, 0.8463], ["N", 0.8918, 0.3684, 0.907], ["O", 0.8377, 0.5671, 0.767], ["Si", 0.6035, 0.2424, 0.7386], ["O", 0.3712, 0.5562, 0.8232], ["B", 0.5091, 0.3474, 0.7044], ["O", 0.3066, 0.6602, 0.9613], ["Si", 0.0217, 0.6916, 0.644], ["N", 0.6634, 0.152, 0.7591], ["O", 0.7405, 0.3961, 0.7324], ["Si", 0.41, 0.9816, 0.8886], ["O", 0.5367, 0.5272, 0.6331], ["Si", 0.005, 0.3108, 0.893], ["O", 0.8274, 0.1028, 0.6331], ["O", 0.5324, 0.873, 0.9281], ["N", 0.3141, 0.0506, 0.6688], ["N", 0.7483, 0.7602, 0.918], ["B", 0.4271, 0.8374, 0.7112], ["N", 0.5058, 0.3354, 0.8503], ["O", 0.2244, 0.3248, 0.7939], ["N", 0.7074, 0.9228, 0.7728], ["N", 0.5472, 0.6916, 0.9649], ["O", 0.3486, 0.375, 0.9737], ["N", 0.3823, 0.8161, 0.8786], ["Si", 0.8949, 0.8384, 0.9388], ["Si", 0.4835, 0.7737, 0.8989], ["B", 0.9622, 0.1606, 0.7465], ["Si", 0.2392, 0.7844, 0.7897], ["Si", 0.679, 0.0146, 0.7468], ["B", 0.3205, 0.6384, 0.7487], ["O", 0.705, 0.9766, 0.6798], ["Si", 0.742, 0.7846, 0.8828], ["Si", 0.6975, 0.2072, 0.7935], ["Si", 0.3697, 0.936, 0.6565], ["N", 0.2122, 0.7553, 0.8264], ["Si", 0.8692, 0.9582, 0.7867], ["N", 0.8561, 0.2033, 0.9578], ["Si", 0.2195, 0.359, 0.7314], ["B", 0.3915, 0.3601, 0.8574], ["Si", 0.044, 0.6761, 0.8425], ["N", 0.018, 0.7927, 0.6732], ["N", 0.2762, 0.9543, 0.9112], ["N", 0.324, 0.508, 0.7493], ["N", 0.8352, 0.0831, 0.7292], ["N", 0.8576, 0.8079, 0.7724], ["Si", 0.8598, 0.7989, 0.8394], ["Si", 0.9628, 0.1461, 0.9449], ["O", 0.1457, 0.6764, 0.9166], ["O", 0.8985, 0.8886, 0.8699], ["N", 0.0202, 0.5403, 0.6341], ["Si", 0.3271, 0.4495, 0.9023], ["Si", 0.864, 0.7439, 0.6919], ["N", 0.053, 0.0336, 0.6366], ["B", 0.3992, 0.2824, 0.7457], ["Si", 0.4958, 0.36, 0.6419], ["B", 0.8106, 0.5364, 0.7385], ["N", 0.2539, 0.2342, 0.745], ["O", 0.4664, 0.6394, 0.6758], ["O", 0.1909, 0.8173, 0.9628], ["O", 0.2611, 0.4111, 0.6992], ["B", 0.4273, 0.6654, 0.9476], ["O", 0.6933, 0.2622, 0.8612], ["Si", 0.3989, 0.1096, 0.7877], ["Si", 0.6892, 0.7629, 0.7637], ["N", 0.7113, 0.6642, 0.8555], ["Si", 0.3777, 0.8504, 0.8431], ["O", 0.7241, 0.4788, 0.8879], ["N", 0.5462, 0.6387, 0.7811], ["N", 0.722, 0.3529, 0.9576], ["O", 0.0541, 0.292, 0.7371], ["Si", 0.1369, 0.9548, 0.6549], ["Si", 0.6094, 0.4965, 0.8679], ["Si", 0.0068, 0.1586, 0.6466], ["O", 0.3976, 0.8711, 0.685], ["O", 0.9791, 0.1439, 0.6802], ["N", 0.2965, 0.3008, 0.9161], ["O", 0.0931, 0.7523, 0.7748], ["N", 0.2747, 0.1115, 0.9611], ["N", 0.648, 0.814, 0.634], ["Si", 0.5428, 0.2038, 0.8449], ["N", 0.4667, 0.0122, 0.9581], ["Si", 0.2376, 0.4019, 0.8232], ["B", 0.6556, 0.4156, 0.9466], ["N", 0.0145, 0.5075, 0.9606], ["Si", 0.1771, 0.182, 0.7778], ["Si", 0.3173, 0.5769, 0.6923], ["N", 0.4248, 0.0308, 0.8539], ["Si", 0.1457, 0.4986, 0.6431], ["O", 0.2926, 0.6031, 0.6274], ["N", 0.1049, 0.3258, 0.6344], ["O", 0.6279, 0.6915, 0.7325], ["Si", 0.6487, 0.6473, 0.9445], ["Si", 0.8483, 0.0205, 0.6976], ["B", 0.528, 0.9935, 0.933], ["O", 0.5407, 0.9295, 0.727], ["O", 0.1158, 0.2503, 0.9603], ["N", 0.5163, 0.2128, 0.7068], ["N", 0.5856, 0.4783, 0.9412], ["N", 0.4486, 0.4808, 0.8759], ["N", 0.4544, 0.3258, 0.6762], ["O", 0.1824, 0.557, 0.6753], ["N", 0.999, 0.1047, 0.7715], ["O", 0.6202, 0.8234, 0.8794], ["Si", 0.4343, 0.6809, 0.8003], ["Si", 0.4938, 0.5514, 0.7474], ["O", 0.4778, 0.8212, 0.8212], ["Si", 0.1557, 0.6551, 0.9497], ["N", 0.1948, 0.8497, 0.6349], ["O", 0.8941, 0.688, 0.6269], ["O", 0.8779, 0.8917, 0.7022], ["N", 0.94, 0.4969, 0.8512], ["Si", 0.1229, 0.8024, 0.9042], ["N", 0.5201, 0.9852, 0.6366], ["O", 0.7177, 0.6666, 0.6736], ["O", 0.8084, 0.7106, 0.9635], ["O", 0.3535, 0.9478, 0.7837], ["O", 0.8646, 0.9267, 0.8201], ["N", 0.4672, 0.2218, 0.7601], ["O", 0.2484, 0.1031, 0.7943], ["O", 0.8506, 0.6367, 0.7176], ["N", 0.3193, 0.6958, 0.7762], ["O", 0.0729, 0.765, 0.872], ["O", 0.1107, 0.4306, 0.8247], ["Si", 0.9345, 0.715, 0.784], ["O", 0.9767, 0.1731, 0.9111], ["O", 0.3534, 0.2632, 0.6249], ["O", 0.9436, 0.26, 0.8614], ["O", 0.1706, 0.4296, 0.8926], ["O", 0.0104, 0.8151, 0.9237], ["N", 0.5491, 0.1809, 0.809], ["N", 0.3404, 0.6936, 0.7203], ["Si", 0.95, 0.3578, 0.8346], ["B", 0.4191, 0.178, 0.6831], ["Si", 0.666, 0.9678, 0.6465], ["Si", 0.8129, 0.4039, 0.8781], ["Si", 0.3083, 0.9914, 0.9472], ["O", 0.6249, 0.343, 0.6308], ["N", 0.8464, 0.2715, 0.8077], ["O", 0.5463, 0.0732, 0.9088], ["N", 0.9396, 0.9877, 0.956], ["Si", 0.5955, 0.6692, 0.6547], ["N", 0.4934, 0.4133, 0.7298], ["Si", 0.2712, 0.2582, 0.9486], ["N", 0.4145, 0.6198, 0.9181], ["N", 0.9458, 0.7279, 0.821], ["Si", 0.8718, 0.3581, 0.9441]]}, "definitions": "The barrier for holes is the channel's valence edge less the insulator's, and that for electrons is the insulator's conduction edge less the channel's. By our own rule, the glass's valence edge passes over one filled level for every 20 anions, which in oxides usually puts it 0.2 to 0.7 eV under the highest, and with nitrogen can put it further. Its conduction edge passes over up to as many empty levels that are spread over fewer than ten atoms.", "run_times": ["r²SCAN and HSE06 on the channel's crystal (4 atoms): 11 s on 16 vCPUs (Intel Xeon).", "melt, quench and vibrations of the glass with PET-MAD, 6 runs (126 atoms): 1,776 to 2,958 s each on 4 vCPUs (AMD EPYC).", "r²SCAN relaxation of the glass in the DFT code, with no result, 2 runs: 561 to 860 s each on 16 vCPUs (Intel Xeon).", "r²SCAN relaxation of the glass in the DFT code, 4 runs (126 atoms): 161 to 242 s each on 16 vCPUs (Intel Xeon).", "levels of the glass in the DFT code, once with HSE06 and twice with dielectric-dependent PBE0, 4 runs (126 atoms): 250 to 568 s each on 16 vCPUs (Intel Xeon).", "melt and quench of the insulator on the channel with PET-MAD, 10 runs (314 atoms): 845 to 1,310 s each on 16 vCPUs (AMD EPYC, Intel Xeon).", "r²SCAN relaxation of the stack in the DFT code, 10 runs (404 atoms): 379 to 2,230 s each on 16 vCPUs (Intel Xeon)."]}